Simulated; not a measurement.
{"series": "A film of wurtzite Al₀.₆₇Sc₀.₃₃N (0001), 8 cation planes thick, at the polar bulk's lattice, between Pt(111) electrodes", "what_changes": "the foreign atoms at the top face", "about": "These values are gathered from the members' own records, and the series may have further members that aren't given here. A pair of members is compared in the methods that have both. The methods disagree on it if two put it in opposite orders, each by more than any stated margin, and it's otherwise too close to tell if one is within that margin. Signs are counted likewise. A percentage is null where the mean size is within the margin. Agreement between methods doesn't show that they're right.", "quantities": [{"quantity": "the electron barrier at the top electrode, with the polarisation pointing towards it, with HSE06's band edges, in eV", "methods_and_checks": ["Each is a shorted, periodic stack at 0 K, relaxed in r²SCAN+rVV10 in VASP from one domain, with interfaces that the learned potential PET-MAD proposed. The other methods are single points on that structure. The electrodes are strained onto the film, by amounts and in cells that can differ between members. An alloy is one ordered arrangement. A stack with an electrode of pure Fe, Co or Ni has collinear spin, and any other has no spin, even if it's magnetic. A barrier is the distance from the Fermi level to the film's band edge, extrapolated to its outermost cations along the straight line of the electrostatic potential at its middle's atoms, whose slope is the field. In a polar (001) fluorite that line is fitted with a tail from each face, which falls to 31% a plane, so its field is the one that the middle would have without the faces' distortions. The values with HSE06's edges are r²SCAN+rVV10's, moved by HSE06's shift of the edge in the film's bulk, so for one bulk their changes are r²SCAN+rVV10's own. These ideal interfaces miss our marks against measured ones, which are rough, oxidised and full of defects. Our 52 barriers with HSE06's edges are a mean of 0.6 eV (28%) off, counting three that we couldn't calculate as wholly wrong, and their changes between electrodes 0.47 eV (94%), with 71% of signs right. In GaN the Fermi level always came out too near the valence band, by up to 1.2 eV. In our own tests, HSE06 in the whole stack differed from its edges alone by a mean of 0.15 eV, and by up to 0.7 (25%). An electrode twice as thick moved two stacks' barriers by up to 0.07 eV (3%), and Quantum ESPRESSO matched VASP's PBEsol barriers to a mean of 0.01 eV (under 1%). Faces of nearly the same energy can have very different barriers, and the search can miss a lower one. Between HfO₂, Hf₀.₅Zr₀.₅O₂ and ZrO₂ on one electrode, beyond the usual shift between those films, 30% of the barriers differed by over 0.25 eV (14% of their mean), and the worst by 2.5 eV, which can reverse the change on switching. So such a difference may come from the face that was found, and not from the film or electrode."], "members": [{"member": "1 N removed and 1 O added for each outermost cation", "note": "It has doubts on the k-mesh, spin and carriers that may spill into the film in r²SCAN+rVV10.", "HSE06's edges on r²SCAN+rVV10's line-up": 0.22}, {"member": "1/3 F added for each outermost cation", "note": "The film is reconstructed at the face that the polarisation points towards, which can move a barrier by several tenths of an eV. ", "HSE06's edges on r²SCAN+rVV10's line-up": 1.27}, {"member": "1/3 H added for each outermost cation", "HSE06's edges on r²SCAN+rVV10's line-up": 2.48}, {"member": "1/3 N removed and 1/3 O added for each outermost cation", "note": "It has doubts on the k-mesh.", "HSE06's edges on r²SCAN+rVV10's line-up": 1.81}, {"member": "1/3 O added for each outermost cation", "HSE06's edges on r²SCAN+rVV10's line-up": 1.27}, {"member": "no change", "HSE06's edges on r²SCAN+rVV10's line-up": 2.56}]}, {"quantity": "the electron barrier at the top electrode, with the polarisation pointing towards it, in eV", "methods_and_checks": ["Each is a shorted, periodic stack at 0 K, relaxed in r²SCAN+rVV10 in VASP from one domain, with interfaces that the learned potential PET-MAD proposed. The other methods are single points on that structure. The electrodes are strained onto the film, by amounts and in cells that can differ between members. An alloy is one ordered arrangement. A stack with an electrode of pure Fe, Co or Ni has collinear spin, and any other has no spin, even if it's magnetic. A barrier is the distance from the Fermi level to the film's band edge, extrapolated to its outermost cations along the straight line of the electrostatic potential at its middle's atoms, whose slope is the field. In a polar (001) fluorite that line is fitted with a tail from each face, which falls to 31% a plane, so its field is the one that the middle would have without the faces' distortions. These ideal interfaces miss our marks against measured ones, which are rough, oxidised and full of defects. Our 52 barriers with HSE06's edges are a mean of 0.6 eV (28%) off, counting three that we couldn't calculate as wholly wrong, and their changes between electrodes 0.47 eV (94%), with 71% of signs right. In GaN the Fermi level always came out too near the valence band, by up to 1.2 eV. In our own tests, HSE06 in the whole stack differed from its edges alone by a mean of 0.15 eV, and by up to 0.7 (25%). An electrode twice as thick moved two stacks' barriers by up to 0.07 eV (3%), and Quantum ESPRESSO matched VASP's PBEsol barriers to a mean of 0.01 eV (under 1%). Faces of nearly the same energy can have very different barriers, and the search can miss a lower one. Between HfO₂, Hf₀.₅Zr₀.₅O₂ and ZrO₂ on one electrode, beyond the usual shift between those films, 30% of the barriers differed by over 0.25 eV (14% of their mean), and the worst by 2.5 eV, which can reverse the change on switching. So such a difference may come from the face that was found, and not from the film or electrode."], "members": [{"member": "1 N removed and 1 O added for each outermost cation", "note": "It has doubts on the k-mesh, spin and carriers that may spill into the film in r²SCAN+rVV10.", "r²SCAN+rVV10": -0.11, "PBEsol": -0.22, "LDA": -0.26, "RPBE": -0.14, "TASK": 0.12}, {"member": "1/3 F added for each outermost cation", "note": "The film is reconstructed at the face that the polarisation points towards, which can move a barrier by several tenths of an eV. ", "r²SCAN+rVV10": 0.93, "PBEsol": 0.71, "LDA": 0.66, "RPBE": 0.8, "TASK": 1.3}, {"member": "1/3 H added for each outermost cation", "r²SCAN+rVV10": 2.15, "PBEsol": 1.81, "LDA": 1.76, "RPBE": 1.91, "TASK": 2.65}, {"member": "1/3 N removed and 1/3 O added for each outermost cation", "note": "It has doubts on the k-mesh.", "r²SCAN+rVV10": 1.47, "PBEsol": 1.2, "LDA": 1.14, "RPBE": 1.29, "TASK": 1.89}, {"member": "1/3 O added for each outermost cation", "r²SCAN+rVV10": 0.93, "PBEsol": 0.72, "LDA": 0.67, "RPBE": 0.8, "TASK": 1.3}, {"member": "no change", "r²SCAN+rVV10": 2.22, "PBEsol": 1.88, "LDA": 1.83, "RPBE": 1.98, "TASK": 2.73}], "agreement": {"margin": 0.05, "all methods": {"on_each_member's_sign": {"agree": 5, "disagree": 1}, "on_each_pair's_order": {"agree": 14, "disagree": 0, "too_close_to_tell": 1}}, "PBEsol against r²SCAN+rVV10": {"on_each_member's_sign": {"agree": 6, "disagree": 0}, "on_each_pair's_order": {"agree": 14, "disagree": 0, "too_close_to_tell": 1}, "mean_difference": -0.248, "mean_absolute_difference_as_percent_of_the_mean_size": 19.1, "mean_absolute_difference_in_changes_between_members_as_percent_of_their_mean_size": 10.0}, "LDA against r²SCAN+rVV10": {"on_each_member's_sign": {"agree": 6, "disagree": 0}, "on_each_pair's_order": {"agree": 14, "disagree": 0, "too_close_to_tell": 1}, "mean_difference": -0.298, "mean_absolute_difference_as_percent_of_the_mean_size": 22.9, "mean_absolute_difference_in_changes_between_members_as_percent_of_their_mean_size": 10.4}, "RPBE against r²SCAN+rVV10": {"on_each_member's_sign": {"agree": 6, "disagree": 0}, "on_each_pair's_order": {"agree": 14, "disagree": 0, "too_close_to_tell": 1}, "mean_difference": -0.158, "mean_absolute_difference_as_percent_of_the_mean_size": 12.2, "mean_absolute_difference_in_changes_between_members_as_percent_of_their_mean_size": 9.0}, "TASK against r²SCAN+rVV10": {"on_each_member's_sign": {"agree": 5, "disagree": 1}, "on_each_pair's_order": {"agree": 14, "disagree": 0, "too_close_to_tell": 1}, "mean_difference": 0.4, "mean_absolute_difference_as_percent_of_the_mean_size": 30.7, "mean_absolute_difference_in_changes_between_members_as_percent_of_their_mean_size": 11.6}}}, {"quantity": "the electron barrier at the top electrode, with the polarisation pointing away from it, with HSE06's band edges, in eV", "methods_and_checks": ["Each is a shorted, periodic stack at 0 K, relaxed in r²SCAN+rVV10 in VASP from one domain, with interfaces that the learned potential PET-MAD proposed. The other methods are single points on that structure. The electrodes are strained onto the film, by amounts and in cells that can differ between members. An alloy is one ordered arrangement. A stack with an electrode of pure Fe, Co or Ni has collinear spin, and any other has no spin, even if it's magnetic. A barrier is the distance from the Fermi level to the film's band edge, extrapolated to its outermost cations along the straight line of the electrostatic potential at its middle's atoms, whose slope is the field. In a polar (001) fluorite that line is fitted with a tail from each face, which falls to 31% a plane, so its field is the one that the middle would have without the faces' distortions. The values with HSE06's edges are r²SCAN+rVV10's, moved by HSE06's shift of the edge in the film's bulk, so for one bulk their changes are r²SCAN+rVV10's own. These ideal interfaces miss our marks against measured ones, which are rough, oxidised and full of defects. Our 52 barriers with HSE06's edges are a mean of 0.6 eV (28%) off, counting three that we couldn't calculate as wholly wrong, and their changes between electrodes 0.47 eV (94%), with 71% of signs right. In GaN the Fermi level always came out too near the valence band, by up to 1.2 eV. In our own tests, HSE06 in the whole stack differed from its edges alone by a mean of 0.15 eV, and by up to 0.7 (25%). An electrode twice as thick moved two stacks' barriers by up to 0.07 eV (3%), and Quantum ESPRESSO matched VASP's PBEsol barriers to a mean of 0.01 eV (under 1%). Faces of nearly the same energy can have very different barriers, and the search can miss a lower one. Between HfO₂, Hf₀.₅Zr₀.₅O₂ and ZrO₂ on one electrode, beyond the usual shift between those films, 30% of the barriers differed by over 0.25 eV (14% of their mean), and the worst by 2.5 eV, which can reverse the change on switching. So such a difference may come from the face that was found, and not from the film or electrode."], "members": [{"member": "1 N removed and 1 O added for each outermost cation", "note": "It has doubts on the k-mesh, spin and carriers that may spill into the film in r²SCAN+rVV10.", "HSE06's edges on r²SCAN+rVV10's line-up": 2.14}, {"member": "1/3 F added for each outermost cation", "note": "The film is reconstructed at the face that the polarisation points towards, which can move a barrier by several tenths of an eV. ", "HSE06's edges on r²SCAN+rVV10's line-up": 2.4}, {"member": "1/3 H added for each outermost cation", "HSE06's edges on r²SCAN+rVV10's line-up": 2.34}, {"member": "1/3 N removed and 1/3 O added for each outermost cation", "note": "It has doubts on the k-mesh.", "HSE06's edges on r²SCAN+rVV10's line-up": 2.35}, {"member": "1/3 O added for each outermost cation", "HSE06's edges on r²SCAN+rVV10's line-up": 1.85}, {"member": "no change", "HSE06's edges on r²SCAN+rVV10's line-up": 2.21}]}, {"quantity": "the electron barrier at the top electrode, with the polarisation pointing away from it, in eV", "methods_and_checks": ["Each is a shorted, periodic stack at 0 K, relaxed in r²SCAN+rVV10 in VASP from one domain, with interfaces that the learned potential PET-MAD proposed. The other methods are single points on that structure. The electrodes are strained onto the film, by amounts and in cells that can differ between members. An alloy is one ordered arrangement. A stack with an electrode of pure Fe, Co or Ni has collinear spin, and any other has no spin, even if it's magnetic. A barrier is the distance from the Fermi level to the film's band edge, extrapolated to its outermost cations along the straight line of the electrostatic potential at its middle's atoms, whose slope is the field. In a polar (001) fluorite that line is fitted with a tail from each face, which falls to 31% a plane, so its field is the one that the middle would have without the faces' distortions. These ideal interfaces miss our marks against measured ones, which are rough, oxidised and full of defects. Our 52 barriers with HSE06's edges are a mean of 0.6 eV (28%) off, counting three that we couldn't calculate as wholly wrong, and their changes between electrodes 0.47 eV (94%), with 71% of signs right. In GaN the Fermi level always came out too near the valence band, by up to 1.2 eV. In our own tests, HSE06 in the whole stack differed from its edges alone by a mean of 0.15 eV, and by up to 0.7 (25%). An electrode twice as thick moved two stacks' barriers by up to 0.07 eV (3%), and Quantum ESPRESSO matched VASP's PBEsol barriers to a mean of 0.01 eV (under 1%). Faces of nearly the same energy can have very different barriers, and the search can miss a lower one. Between HfO₂, Hf₀.₅Zr₀.₅O₂ and ZrO₂ on one electrode, beyond the usual shift between those films, 30% of the barriers differed by over 0.25 eV (14% of their mean), and the worst by 2.5 eV, which can reverse the change on switching. So such a difference may come from the face that was found, and not from the film or electrode."], "members": [{"member": "1 N removed and 1 O added for each outermost cation", "note": "It has doubts on the k-mesh, spin and carriers that may spill into the film in r²SCAN+rVV10.", "r²SCAN+rVV10": 1.8, "PBEsol": 1.52, "LDA": 1.47, "RPBE": 1.62, "TASK": 2.27}, {"member": "1/3 F added for each outermost cation", "note": "The film is reconstructed at the face that the polarisation points towards, which can move a barrier by several tenths of an eV. ", "r²SCAN+rVV10": 2.07, "PBEsol": 1.75, "LDA": 1.71, "RPBE": 1.85, "TASK": 2.58}, {"member": "1/3 H added for each outermost cation", "r²SCAN+rVV10": 2.0, "PBEsol": 1.71, "LDA": 1.68, "RPBE": 1.79}, {"member": "1/3 N removed and 1/3 O added for each outermost cation", "note": "It has doubts on the k-mesh.", "r²SCAN+rVV10": 2.01, "PBEsol": 1.7, "LDA": 1.67, "RPBE": 1.8, "TASK": 2.5}, {"member": "1/3 O added for each outermost cation", "r²SCAN+rVV10": 1.51, "PBEsol": 1.26, "LDA": 1.22, "RPBE": 1.35, "TASK": 1.93}, {"member": "no change", "r²SCAN+rVV10": 1.87, "PBEsol": 1.55, "LDA": 1.52, "RPBE": 1.66, "TASK": 2.36}], "agreement": {"margin": 0.05, "all methods": {"on_each_member's_sign": {"agree": 6, "disagree": 0}, "on_each_pair's_order": {"agree": 11, "disagree": 0, "too_close_to_tell": 4}}, "PBEsol against r²SCAN+rVV10": {"on_each_member's_sign": {"agree": 6, "disagree": 0}, "on_each_pair's_order": {"agree": 11, "disagree": 0, "too_close_to_tell": 4}, "mean_difference": -0.295, "mean_absolute_difference_as_percent_of_the_mean_size": 15.7, "mean_absolute_difference_in_changes_between_members_as_percent_of_their_mean_size": 13.8}, "LDA against r²SCAN+rVV10": {"on_each_member's_sign": {"agree": 6, "disagree": 0}, "on_each_pair's_order": {"agree": 11, "disagree": 0, "too_close_to_tell": 4}, "mean_difference": -0.332, "mean_absolute_difference_as_percent_of_the_mean_size": 17.7, "mean_absolute_difference_in_changes_between_members_as_percent_of_their_mean_size": 12.6}, "RPBE against r²SCAN+rVV10": {"on_each_member's_sign": {"agree": 6, "disagree": 0}, "on_each_pair's_order": {"agree": 12, "disagree": 0, "too_close_to_tell": 3}, "mean_difference": -0.198, "mean_absolute_difference_as_percent_of_the_mean_size": 10.6, "mean_absolute_difference_in_changes_between_members_as_percent_of_their_mean_size": 11.0}, "TASK against r²SCAN+rVV10": {"on_each_member's_sign": {"agree": 5, "disagree": 0}, "on_each_pair's_order": {"agree": 10, "disagree": 0}, "mean_difference": 0.476, "mean_absolute_difference_as_percent_of_the_mean_size": 25.7, "mean_absolute_difference_in_changes_between_members_as_percent_of_their_mean_size": 15.0}}}, {"quantity": "the upward polarisation in the film's middle, as a share of the bulk's at the same strain, after relaxing from the upward state", "methods_and_checks": ["Each is a shorted, periodic stack at 0 K, relaxed in r²SCAN+rVV10 in VASP from one domain, with interfaces that the learned potential PET-MAD proposed. The other methods are single points on that structure. The electrodes are strained onto the film, by amounts and in cells that can differ between members. An alloy is one ordered arrangement. A stack with an electrode of pure Fe, Co or Ni has collinear spin, and any other has no spin, even if it's magnetic. The barriers' changes on switching also miss our mark. Eight are a mean of 0.7 eV (130%) from measured ones, which is worse than guessing no change. SrRuO₃'s screening length on BaTiO₃ is 2.1 and 3.4 times two measured ones. An electrode twice as thick moved two stacks' changes by 0.05 eV (14 and 10%). Faces of nearly the same energy can have very different barriers, and the search can miss a lower one. Between HfO₂, Hf₀.₅Zr₀.₅O₂ and ZrO₂ on one electrode, beyond the usual shift between those films, 30% of the barriers differed by over 0.25 eV (14% of their mean), and the worst by 2.5 eV, which can reverse the change on switching. So such a difference may come from the face that was found, and not from the film or electrode."], "members": [{"member": "1 N removed and 1 O added for each outermost cation", "note": "It has doubts on the k-mesh, spin and carriers that may spill into the film in r²SCAN+rVV10.", "r²SCAN+rVV10": 0.88}, {"member": "1/3 F added for each outermost cation", "note": "The film is reconstructed at the face that the polarisation points towards, which can move a barrier by several tenths of an eV. ", "r²SCAN+rVV10": 0.95}, {"member": "1/3 H added for each outermost cation", "r²SCAN+rVV10": 1.01}, {"member": "1/3 N removed and 1/3 O added for each outermost cation", "note": "It has doubts on the k-mesh.", "r²SCAN+rVV10": 0.98}, {"member": "1/3 O added for each outermost cation", "r²SCAN+rVV10": 0.95}, {"member": "no change", "r²SCAN+rVV10": 1.02}]}, {"quantity": "the downward polarisation in the film's middle, as a share of the bulk's at the same strain, after relaxing from the downward state", "methods_and_checks": ["Each is a shorted, periodic stack at 0 K, relaxed in r²SCAN+rVV10 in VASP from one domain, with interfaces that the learned potential PET-MAD proposed. The other methods are single points on that structure. The electrodes are strained onto the film, by amounts and in cells that can differ between members. An alloy is one ordered arrangement. A stack with an electrode of pure Fe, Co or Ni has collinear spin, and any other has no spin, even if it's magnetic. The barriers' changes on switching also miss our mark. Eight are a mean of 0.7 eV (130%) from measured ones, which is worse than guessing no change. SrRuO₃'s screening length on BaTiO₃ is 2.1 and 3.4 times two measured ones. An electrode twice as thick moved two stacks' changes by 0.05 eV (14 and 10%). Faces of nearly the same energy can have very different barriers, and the search can miss a lower one. Between HfO₂, Hf₀.₅Zr₀.₅O₂ and ZrO₂ on one electrode, beyond the usual shift between those films, 30% of the barriers differed by over 0.25 eV (14% of their mean), and the worst by 2.5 eV, which can reverse the change on switching. So such a difference may come from the face that was found, and not from the film or electrode."], "members": [{"member": "1 N removed and 1 O added for each outermost cation", "note": "It has doubts on the k-mesh, spin and carriers that may spill into the film in r²SCAN+rVV10.", "r²SCAN+rVV10": 1.03}, {"member": "1/3 F added for each outermost cation", "note": "The film is reconstructed at the face that the polarisation points towards, which can move a barrier by several tenths of an eV. ", "r²SCAN+rVV10": 1.01}, {"member": "1/3 H added for each outermost cation", "r²SCAN+rVV10": 1.02}, {"member": "1/3 N removed and 1/3 O added for each outermost cation", "note": "It has doubts on the k-mesh.", "r²SCAN+rVV10": 1.01}, {"member": "1/3 O added for each outermost cation", "r²SCAN+rVV10": 1.04}]}, {"quantity": "the top electrode's electron barrier with the polarisation pointing away from it, less that with it pointing towards it, in eV", "methods_and_checks": ["Each is a shorted, periodic stack at 0 K, relaxed in r²SCAN+rVV10 in VASP from one domain, with interfaces that the learned potential PET-MAD proposed. The other methods are single points on that structure. The electrodes are strained onto the film, by amounts and in cells that can differ between members. An alloy is one ordered arrangement. A stack with an electrode of pure Fe, Co or Ni has collinear spin, and any other has no spin, even if it's magnetic. A barrier is the distance from the Fermi level to the film's band edge, extrapolated to its outermost cations along the straight line of the electrostatic potential at its middle's atoms, whose slope is the field. In a polar (001) fluorite that line is fitted with a tail from each face, which falls to 31% a plane, so its field is the one that the middle would have without the faces' distortions. A cubic electrode on a perovskite starts from one registry in both polarities, and otherwise each polarity has its own lowest interfaces. A change in their bonding can outweigh the imperfect screening, and reverse the sign. The barriers' changes on switching also miss our mark. Eight are a mean of 0.7 eV (130%) from measured ones, which is worse than guessing no change. SrRuO₃'s screening length on BaTiO₃ is 2.1 and 3.4 times two measured ones. An electrode twice as thick moved two stacks' changes by 0.05 eV (14 and 10%). Faces of nearly the same energy can have very different barriers, and the search can miss a lower one. Between HfO₂, Hf₀.₅Zr₀.₅O₂ and ZrO₂ on one electrode, beyond the usual shift between those films, 30% of the barriers differed by over 0.25 eV (14% of their mean), and the worst by 2.5 eV, which can reverse the change on switching. So such a difference may come from the face that was found, and not from the film or electrode."], "members": [{"member": "1 N removed and 1 O added for each outermost cation", "note": "It has doubts on the k-mesh, spin and carriers that may spill into the film in r²SCAN+rVV10.", "r²SCAN+rVV10": 1.92, "PBEsol": 1.74, "LDA": 1.74, "RPBE": 1.76, "TASK": 2.15}, {"member": "1/3 F added for each outermost cation", "note": "The film is reconstructed at the face that the polarisation points towards, which can move a barrier by several tenths of an eV. ", "r²SCAN+rVV10": 1.13, "PBEsol": 1.03, "LDA": 1.05, "RPBE": 1.06, "TASK": 1.28}, {"member": "1/3 H added for each outermost cation", "r²SCAN+rVV10": -0.15, "PBEsol": -0.11, "LDA": -0.08, "RPBE": -0.12}, {"member": "1/3 N removed and 1/3 O added for each outermost cation", "note": "It has doubts on the k-mesh.", "r²SCAN+rVV10": 0.55, "PBEsol": 0.5, "LDA": 0.53, "RPBE": 0.51, "TASK": 0.61}, {"member": "1/3 O added for each outermost cation", "r²SCAN+rVV10": 0.58, "PBEsol": 0.54, "LDA": 0.55, "RPBE": 0.55, "TASK": 0.63}, {"member": "no change", "r²SCAN+rVV10": -0.35, "PBEsol": -0.33, "LDA": -0.31, "RPBE": -0.33, "TASK": -0.37}], "agreement": {"margin": 0.05, "all methods": {"on_each_member's_sign": {"agree": 6, "disagree": 0}, "on_each_pair's_order": {"agree": 14, "disagree": 0, "too_close_to_tell": 1}}, "PBEsol against r²SCAN+rVV10": {"on_each_member's_sign": {"agree": 6, "disagree": 0}, "on_each_pair's_order": {"agree": 14, "disagree": 0, "too_close_to_tell": 1}, "mean_difference": -0.0517, "mean_absolute_difference_as_percent_of_the_mean_size": 9.2, "mean_absolute_difference_in_changes_between_members_as_percent_of_their_mean_size": 9.7}, "LDA against r²SCAN+rVV10": {"on_each_member's_sign": {"agree": 6, "disagree": 0}, "on_each_pair's_order": {"agree": 14, "disagree": 0, "too_close_to_tell": 1}, "mean_difference": -0.0333, "mean_absolute_difference_as_percent_of_the_mean_size": 9.0, "mean_absolute_difference_in_changes_between_members_as_percent_of_their_mean_size": 10.6}, "RPBE against r²SCAN+rVV10": {"on_each_member's_sign": {"agree": 6, "disagree": 0}, "on_each_pair's_order": {"agree": 14, "disagree": 0, "too_close_to_tell": 1}, "mean_difference": -0.0417, "mean_absolute_difference_as_percent_of_the_mean_size": 7.5, "mean_absolute_difference_in_changes_between_members_as_percent_of_their_mean_size": 8.1}, "TASK against r²SCAN+rVV10": {"on_each_member's_sign": {"agree": 5, "disagree": 0}, "on_each_pair's_order": {"agree": 9, "disagree": 0, "too_close_to_tell": 1}, "mean_difference": 0.094, "mean_absolute_difference_as_percent_of_the_mean_size": 11.3, "mean_absolute_difference_in_changes_between_members_as_percent_of_their_mean_size": 11.7}}}, {"quantity": "the top electrode's effective screening length, in Å", "methods_and_checks": ["Each is a shorted, periodic stack at 0 K, relaxed in r²SCAN+rVV10 in VASP from one domain, with interfaces that the learned potential PET-MAD proposed. The other methods are single points on that structure. The electrodes are strained onto the film, by amounts and in cells that can differ between members. An alloy is one ordered arrangement. A stack with an electrode of pure Fe, Co or Ni has collinear spin, and any other has no spin, even if it's magnetic. A barrier is the distance from the Fermi level to the film's band edge, extrapolated to its outermost cations along the straight line of the electrostatic potential at its middle's atoms, whose slope is the field. In a polar (001) fluorite that line is fitted with a tail from each face, which falls to 31% a plane, so its field is the one that the middle would have without the faces' distortions. The effective screening length is ε₀ times the barrier's change on switching, over the displacement field's. A cubic electrode on a perovskite starts from one registry in both polarities, and otherwise each polarity has its own lowest interfaces. A change in their bonding can outweigh the imperfect screening, and reverse the sign. The barriers' changes on switching also miss our mark. Eight are a mean of 0.7 eV (130%) from measured ones, which is worse than guessing no change. SrRuO₃'s screening length on BaTiO₃ is 2.1 and 3.4 times two measured ones. An electrode twice as thick moved two stacks' changes by 0.05 eV (14 and 10%). Faces of nearly the same energy can have very different barriers, and the search can miss a lower one. Between HfO₂, Hf₀.₅Zr₀.₅O₂ and ZrO₂ on one electrode, beyond the usual shift between those films, 30% of the barriers differed by over 0.25 eV (14% of their mean), and the worst by 2.5 eV, which can reverse the change on switching. So such a difference may come from the face that was found, and not from the film or electrode."], "members": [{"member": "1 N removed and 1 O added for each outermost cation", "note": "It has doubts on the k-mesh, spin and carriers that may spill into the film in r²SCAN+rVV10.", "r²SCAN+rVV10": 0.085}, {"member": "1/3 F added for each outermost cation", "note": "The film is reconstructed at the face that the polarisation points towards, which can move a barrier by several tenths of an eV. ", "r²SCAN+rVV10": 0.049}, {"member": "1/3 H added for each outermost cation", "r²SCAN+rVV10": -0.006}, {"member": "1/3 N removed and 1/3 O added for each outermost cation", "note": "It has doubts on the k-mesh.", "r²SCAN+rVV10": 0.023}, {"member": "1/3 O added for each outermost cation", "r²SCAN+rVV10": 0.024}, {"member": "no change", "r²SCAN+rVV10": -0.014}]}, {"quantity": "the built-in voltage, as the top's electron barrier less the bottom's at no displacement field, in V", "methods_and_checks": ["Each is a shorted, periodic stack at 0 K, relaxed in r²SCAN+rVV10 in VASP from one domain, with interfaces that the learned potential PET-MAD proposed. The other methods are single points on that structure. The electrodes are strained onto the film, by amounts and in cells that can differ between members. An alloy is one ordered arrangement. A stack with an electrode of pure Fe, Co or Ni has collinear spin, and any other has no spin, even if it's magnetic. A barrier is the distance from the Fermi level to the film's band edge, extrapolated to its outermost cations along the straight line of the electrostatic potential at its middle's atoms, whose slope is the field. In a polar (001) fluorite that line is fitted with a tail from each face, which falls to 31% a plane, so its field is the one that the middle would have without the faces' distortions. The four built-in voltages that we checked against measurements were a mean of 1.3 V (about 190%) off, and two had the wrong sign. Faces of nearly the same energy can have very different barriers, and the search can miss a lower one. Between HfO₂, Hf₀.₅Zr₀.₅O₂ and ZrO₂ on one electrode, beyond the usual shift between those films, 30% of the barriers differed by over 0.25 eV (14% of their mean), and the worst by 2.5 eV, which can reverse the change on switching. So such a difference may come from the face that was found, and not from the film or electrode."], "members": [{"member": "1 N removed and 1 O added for each outermost cation", "note": "It has doubts on the k-mesh, spin and carriers that may spill into the film in r²SCAN+rVV10.", "r²SCAN+rVV10": -1.11, "PBEsol": -0.98, "LDA": -0.99, "RPBE": -0.99, "TASK": -1.25}, {"member": "1/3 F added for each outermost cation", "note": "The film is reconstructed at the face that the polarisation points towards, which can move a barrier by several tenths of an eV. ", "r²SCAN+rVV10": -0.49, "PBEsol": -0.43, "LDA": -0.43, "RPBE": -0.44, "TASK": -0.54}, {"member": "1/3 H added for each outermost cation", "r²SCAN+rVV10": 0.04, "PBEsol": 0.05, "LDA": 0.05, "RPBE": 0.04}, {"member": "1/3 N removed and 1/3 O added for each outermost cation", "note": "It has doubts on the k-mesh.", "r²SCAN+rVV10": -0.27, "PBEsol": -0.23, "LDA": -0.23, "RPBE": -0.24, "TASK": -0.31}, {"member": "1/3 O added for each outermost cation", "r²SCAN+rVV10": -0.72, "PBEsol": -0.64, "LDA": -0.64, "RPBE": -0.65, "TASK": -0.82}], "agreement": {"margin": 0.05, "all methods": {"on_each_member's_sign": {"agree": 4, "disagree": 0, "too_close_to_tell": 1}, "on_each_pair's_order": {"agree": 10, "disagree": 0}}, "PBEsol against r²SCAN+rVV10": {"on_each_member's_sign": {"agree": 4, "disagree": 0, "too_close_to_tell": 1}, "on_each_pair's_order": {"agree": 10, "disagree": 0}, "mean_difference": 0.064, "mean_absolute_difference_as_percent_of_the_mean_size": 12.2, "mean_absolute_difference_in_changes_between_members_as_percent_of_their_mean_size": 10.2}, "LDA against r²SCAN+rVV10": {"on_each_member's_sign": {"agree": 4, "disagree": 0, "too_close_to_tell": 1}, "on_each_pair's_order": {"agree": 10, "disagree": 0}, "mean_difference": 0.062, "mean_absolute_difference_as_percent_of_the_mean_size": 11.8, "mean_absolute_difference_in_changes_between_members_as_percent_of_their_mean_size": 9.5}, "RPBE against r²SCAN+rVV10": {"on_each_member's_sign": {"agree": 4, "disagree": 0, "too_close_to_tell": 1}, "on_each_pair's_order": {"agree": 10, "disagree": 0}, "mean_difference": 0.054, "mean_absolute_difference_as_percent_of_the_mean_size": 10.3, "mean_absolute_difference_in_changes_between_members_as_percent_of_their_mean_size": 10.2}, "TASK against r²SCAN+rVV10": {"on_each_member's_sign": {"agree": 4, "disagree": 0}, "on_each_pair's_order": {"agree": 6, "disagree": 0}, "mean_difference": -0.0825, "mean_absolute_difference_as_percent_of_the_mean_size": 12.7, "mean_absolute_difference_in_changes_between_members_as_percent_of_their_mean_size": 12.7}}}, {"quantity": "the energy polarised upwards less downwards, in J/m²", "methods_and_checks": ["Each is a shorted, periodic stack at 0 K, relaxed in r²SCAN+rVV10 in VASP from one domain, with interfaces that the learned potential PET-MAD proposed. The other methods are single points on that structure. The electrodes are strained onto the film, by amounts and in cells that can differ between members. An alloy is one ordered arrangement. A stack with an electrode of pure Fe, Co or Ni has collinear spin, and any other has no spin, even if it's magnetic. These energies have no measured values to be checked against. Faces of nearly the same energy can have very different barriers, and the search can miss a lower one. Between HfO₂, Hf₀.₅Zr₀.₅O₂ and ZrO₂ on one electrode, beyond the usual shift between those films, 30% of the barriers differed by over 0.25 eV (14% of their mean), and the worst by 2.5 eV, which can reverse the change on switching. So such a difference may come from the face that was found, and not from the film or electrode."]}, {"quantity": "the energy of the change, with the film polarised upwards, in eV for each atom or OH added, removed or replaced, against the gases' molecules", "methods_and_checks": ["Each is a shorted, periodic stack at 0 K, relaxed in r²SCAN+rVV10 in VASP from one domain, with interfaces that the learned potential PET-MAD proposed. The other methods are single points on that structure. The electrodes are strained onto the film, by amounts and in cells that can differ between members. An alloy is one ordered arrangement. A stack with an electrode of pure Fe, Co or Ni has collinear spin, and any other has no spin, even if it's magnetic. These energies have no measured values to be checked against. Faces of nearly the same energy can have very different barriers, and the search can miss a lower one. Between HfO₂, Hf₀.₅Zr₀.₅O₂ and ZrO₂ on one electrode, beyond the usual shift between those films, 30% of the barriers differed by over 0.25 eV (14% of their mean), and the worst by 2.5 eV, which can reverse the change on switching. So such a difference may come from the face that was found, and not from the film or electrode."], "members": [{"member": "1 N removed and 1 O added for each outermost cation", "note": "It has doubts on the k-mesh, spin and carriers that may spill into the film in r²SCAN+rVV10.", "r²SCAN+rVV10": -3.1, "PBEsol": -2.99, "LDA": -3.12, "RPBE": -2.91}, {"member": "1/3 F added for each outermost cation", "note": "The film is reconstructed at the face that the polarisation points towards, which can move a barrier by several tenths of an eV. ", "r²SCAN+rVV10": -2.75, "PBEsol": -2.63, "LDA": -3.08, "RPBE": -1.85}, {"member": "1/3 H added for each outermost cation", "r²SCAN+rVV10": -0.19, "PBEsol": -0.3, "LDA": -0.47, "RPBE": 0.08}, {"member": "1/3 N removed and 1/3 O added for each outermost cation", "note": "It has doubts on the k-mesh.", "r²SCAN+rVV10": -3.61, "PBEsol": -3.49, "LDA": -3.6, "RPBE": -3.45}, {"member": "1/3 O added for each outermost cation", "r²SCAN+rVV10": -3.11, "PBEsol": -2.94, "LDA": -3.47, "RPBE": -2.17}], "agreement": {"margin": 0.05, "all methods": {"on_each_member's_sign": {"agree": 4, "disagree": 1}, "on_each_pair's_order": {"agree": 8, "disagree": 1, "too_close_to_tell": 1}}, "PBEsol against r²SCAN+rVV10": {"on_each_member's_sign": {"agree": 5, "disagree": 0}, "on_each_pair's_order": {"agree": 9, "disagree": 0, "too_close_to_tell": 1}, "mean_difference": 0.082, "mean_absolute_difference_as_percent_of_the_mean_size": 4.9, "mean_absolute_difference_in_changes_between_members_as_percent_of_their_mean_size": 7.9}, "LDA against r²SCAN+rVV10": {"on_each_member's_sign": {"agree": 5, "disagree": 0}, "on_each_pair's_order": {"agree": 8, "disagree": 0, "too_close_to_tell": 2}, "mean_difference": -0.196, "mean_absolute_difference_as_percent_of_the_mean_size": 7.8, "mean_absolute_difference_in_changes_between_members_as_percent_of_their_mean_size": 14.6}, "RPBE against r²SCAN+rVV10": {"on_each_member's_sign": {"agree": 4, "disagree": 1}, "on_each_pair's_order": {"agree": 9, "disagree": 0, "too_close_to_tell": 1}, "mean_difference": 0.492, "mean_absolute_difference_as_percent_of_the_mean_size": 19.3, "mean_absolute_difference_in_changes_between_members_as_percent_of_their_mean_size": 31.5}}}, {"quantity": "the energy of the change, with the film polarised downwards, in eV for each atom or OH added, removed or replaced, against the gases' molecules", "methods_and_checks": ["Each is a shorted, periodic stack at 0 K, relaxed in r²SCAN+rVV10 in VASP from one domain, with interfaces that the learned potential PET-MAD proposed. The other methods are single points on that structure. The electrodes are strained onto the film, by amounts and in cells that can differ between members. An alloy is one ordered arrangement. A stack with an electrode of pure Fe, Co or Ni has collinear spin, and any other has no spin, even if it's magnetic. These energies have no measured values to be checked against. Faces of nearly the same energy can have very different barriers, and the search can miss a lower one. Between HfO₂, Hf₀.₅Zr₀.₅O₂ and ZrO₂ on one electrode, beyond the usual shift between those films, 30% of the barriers differed by over 0.25 eV (14% of their mean), and the worst by 2.5 eV, which can reverse the change on switching. So such a difference may come from the face that was found, and not from the film or electrode."], "members": [{"member": "1 N removed and 1 O added for each outermost cation", "note": "It has doubts on the k-mesh, spin and carriers that may spill into the film in r²SCAN+rVV10.", "r²SCAN+rVV10": -3.18, "PBEsol": -2.99, "LDA": -3.03, "RPBE": -3.22}, {"member": "1/3 F added for each outermost cation", "note": "The film is reconstructed at the face that the polarisation points towards, which can move a barrier by several tenths of an eV. ", "r²SCAN+rVV10": -2.45, "PBEsol": -2.21, "LDA": -2.52, "RPBE": -2.0}, {"member": "1/3 H added for each outermost cation", "r²SCAN+rVV10": -0.55, "PBEsol": -0.58, "LDA": -0.71, "RPBE": -0.41}, {"member": "1/3 N removed and 1/3 O added for each outermost cation", "note": "It has doubts on the k-mesh.", "r²SCAN+rVV10": -3.62, "PBEsol": -3.42, "LDA": -3.48, "RPBE": -3.62}, {"member": "1/3 O added for each outermost cation", "r²SCAN+rVV10": -2.96, "PBEsol": -3.01, "LDA": -3.43, "RPBE": -2.49}], "agreement": {"margin": 0.05, "all methods": {"on_each_member's_sign": {"agree": 5, "disagree": 0}, "on_each_pair's_order": {"agree": 8, "disagree": 1, "too_close_to_tell": 1}}, "PBEsol against r²SCAN+rVV10": {"on_each_member's_sign": {"agree": 5, "disagree": 0}, "on_each_pair's_order": {"agree": 9, "disagree": 0, "too_close_to_tell": 1}, "mean_difference": 0.11, "mean_absolute_difference_as_percent_of_the_mean_size": 5.6, "mean_absolute_difference_in_changes_between_members_as_percent_of_their_mean_size": 11.8}, "LDA against r²SCAN+rVV10": {"on_each_member's_sign": {"agree": 5, "disagree": 0}, "on_each_pair's_order": {"agree": 8, "disagree": 1, "too_close_to_tell": 1}, "mean_difference": -0.082, "mean_absolute_difference_as_percent_of_the_mean_size": 7.8, "mean_absolute_difference_in_changes_between_members_as_percent_of_their_mean_size": 22.4}, "RPBE against r²SCAN+rVV10": {"on_each_member's_sign": {"agree": 5, "disagree": 0}, "on_each_pair's_order": {"agree": 10, "disagree": 0}, "mean_difference": 0.204, "mean_absolute_difference_as_percent_of_the_mean_size": 8.6, "mean_absolute_difference_in_changes_between_members_as_percent_of_their_mean_size": 21.4}}}]}